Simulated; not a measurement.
{"formula": "LaInO3", "space_group": "Imma", "property": "band gap", "method": {"name": "HSE06, without phonons or spin–orbit coupling, but for the values that name the coupling", "program": "dft"}, "notes": ["Coordinates of k are in the reciprocal axes of the conventional cell."], "structure": {"cell": {"a": 5.817, "b": 8.357, "c": 5.814}, "sites": [["La", "4e", 0, 0.25, 0.4788], ["In", "4a", 0, 0, 0], ["O", "4e", 0, 0.25, 0.8807], ["O", "8g", 0.25, 0.0697, 0.25]], "relaxed_in": "r²SCAN", "starting_structure": "a calculated one from the Alexandria database"}, "values": {"band_gap_eV": 4.23, "gap_type": "indirect, but nearly direct", "valence_top_at": "zone-boundary point k = (0, 1, 0)", "conduction_bottom_at": "Γ", "least_direct_gap_eV": 4.25, "least_direct_gap_at": "Γ", "band_gap_with_spin_orbit_eV": 4.23}, "ground_state": {"method": "r²SCAN", "program": "dft", "energy_above_hull_meV_per_atom": 31, "band_gap_eV": 3.38, "magnetic_order": "none"}, "notes_on_the_results": {"notes": ["Spin–orbit coupling doesn't change the gap in r²SCAN on this structure, and so is taken not to change HSE06's.", "The remaining notes are on the crystal's structure and ground state.", "The crystal lies 31 meV per atom above another structure of this formula, a measured one (COD 2013696) in space group Pnma."], "on_the_method": {"known_error": "In our tests on crystals other than halides to which it gave 4 to 6 eV, HSE06 missed 14 measured band gaps by 0.4 eV on average, nearly always too narrow, and 28 edges of absorption by as much, either way."}}, "run_times": {"this_property": ["HSE06 single point with band energies (10 atoms, 48 k-points, bands at 3 k-points): 12 s on 16 vCPUs (AMD EPYC).", "r²SCAN+SOC single point with band energies (10 atoms, 72 k-points, with a search for the band edges over many further k-points): 10 s on 16 vCPUs (AMD EPYC).", "Together these used 5.9 vCPU-minutes.", "Of these, the runs added for a study of the band edges with spin–orbit coupling (methods run: r²SCAN+SOC) used 2.7 vCPU-minutes.", "A calculation may also rest on runs that weren't added for it."]}}